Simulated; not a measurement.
{"formula": "Ti2Nb3Ge3", "space_group": "Cmcm", "property": "orbital make-up of the electronic states", "method": {"name": "r²SCAN, with Löwdin's projections of the states", "program": "our DFT code", "known_error": "In our tests on 61 crystals, our DFT code and VASP agreed within 0.05 eV on a centre and 1 point on a share nine times in ten, but another choice of orbitals often changes a share by 10 to 60% of itself, and typically moves a centre by 0.1 eV, or by 0.3 for an early metal's d and 0.7 for a metal's p."}, "notes": ["Our DFT code projects the states on free atoms' orbitals, made orthogonal by Löwdin's method, and our own script averages over energy, so counts and shares are approximate.", "A shell's centre is the mean energy of the middle 80% of its filled states, over all its element's atoms, and its marks are the means around their 10% and 90% points. Its count includes its share of the bonds, so a formally empty shell has one too.", "Energies are from the Fermi level, and states are counted down to −17 eV. A shell may have gaps between its marks, so its centre is a mean and needn't be a level. Weight in a distant band can pull a mark far out, and the centre too.", "Densities of states are of both spins, and are converged to about 5%, except beside narrow peaks and in dips. Those at the Fermi level are averaged over about 0.1 eV, so beside a steep edge they take in its tail.", "The rest of the states lies in shells that aren't named, such as most elements' outer s, or in no orbital, as between the atoms. Most metals' empty p shells aren't projected on, so their neighbours' counts and shares take in part of that weight."], "values": {"filled_shells": {"Ti 3d": {"electrons_per_atom": 3.0, "centre_eV": -1.74, "lower_mark_eV": -5.1, "upper_mark_eV": -0.3}, "Nb 4d": {"electrons_per_atom": 4.3, "centre_eV": -2.17, "lower_mark_eV": -5.4, "upper_mark_eV": -0.5}, "Ge 4s": {"electrons_per_atom": 1.3, "centre_eV": -9.35, "lower_mark_eV": -10.7, "upper_mark_eV": -5.8}, "Ge 4p": {"electrons_per_atom": 3.0, "centre_eV": -3.38, "lower_mark_eV": -5.7, "upper_mark_eV": -1.6}}, "states_at_the_fermi_level_per_eV_per_atom": 0.73, "mean_states_per_eV_per_atom_in_ranges_from_the_fermi_level": {"−1.5 to 0 eV": 0.69, "−0.3 to 0 eV": 0.75, "0 to 0.3 eV": 0.51, "0 to 1.5 eV": 0.64}, "shares_at_the_fermi_level_percent": {"Nb 4d": 49, "Ti 3d": 38, "Ge 4p": 6, "Ge 4s": 1, "the rest": 5}, "states_at_the_fermi_level_per_eV_per_atom_of_its_element": {"Ti 3d": 1.11, "Nb 4d": 0.97, "Ge 4s": 0.027, "Ge 4p": 0.12}}, "structure": {"cell": {"a": 13.503, "b": 7.453, "c": 5.18}, "sites": [["Ti", "8e", 0.1656, 0, 0], ["Nb", "4c", 0, 0.2989, 0.25], ["Nb", "8g", 0.1243, 0.6267, 0.25], ["Ge", "4c", 0, 0.9048, 0.25], ["Ge", "8g", 0.1994, 0.3019, 0.25]], "relaxed_in": "r²SCAN", "starting_structure": "a calculated one from the Alexandria database"}, "ground_state": {"method": "r²SCAN", "program": "our DFT code", "energy_above_hull_meV_per_atom": 49, "magnetic_order": "none"}, "notes_on_the_results": {"notes": ["Within 1.5 eV of the Fermi level the density of states, per eV and atom and averaged over about 0.1 eV, is highest (1.04) at the lower end of that range. Within 1.5 eV of the Fermi level it is lowest (0.44) at +0.20 eV.", "The remaining notes are on the crystal's structure and ground state.", "The crystal's relaxation began in space group P6_3/mcm with 16 atoms in the primitive cell, and didn't keep that symmetry.", "Another structure of this formula, one from our own calculations in space group Fmm2, lies 40 meV per atom below the crystal."]}, "run_times": {"this_property": ["Our DFT code, r²SCAN single point with density of states (32 atoms, 105 k-points, 585-point k-mesh for the density of states): 97 s on 16 vCPUs (AMD EPYC)."]}}